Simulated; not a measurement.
{"formula": "Ag2SnTeS2", "space_group": "Imm2", "property": "point defect", "of": {"defect": "Al on Sn's site"}, "method": {"name": "HSE06 supercell at one k-point, with the atoms held where r²SCAN+rVV10 left them after a search in PBEsol, and corrected for its size", "program": "VASP 6.6.1, with our DFT code for the band gap and the permittivities, and pydefect 0.10.1 for the correction", "known_error": "Only two deep acceptors' levels were checked, which were 0.06 and 0.13 eV deeper than measured."}, "notes": ["Only the nearest neighbours are listed, so longer bonds may be left out.", "A shallow level's depth isn't the hybrid's own, since the model takes its mass and permittivity from the study in r²SCAN.", "The remaining notes are on the crystal's structure and ground state.", "r²SCAN+rVV10 puts Cu's and Ag's filled d levels too high, so such a compound's gap is typically 0.6 to 1.1 eV too narrow, and can close."], "caution": "Some of these results are doubtful; see the notes after them.", "structure": {"cell": {"a": 4.295, "b": 12.346, "c": 6.053}, "sites": [["Ag", "4d", 0, 0.3155, 0], ["Sn", "2a", 0, 0, 0.0825], ["Te", "2b", 0, 0.5, 0.284], ["S", "4d", 0, 0.1661, 0.286]], "relaxed_in": "r²SCAN+rVV10", "starting_structure": "a calculated one, made by putting other elements into a structure from the Materials Project or the Crystallography Open Database and relaxing it with the learned potential PET-OMat"}, "values": {"host_band_gap_eV": 0.94, "stable_charges": [0, -1], "transition_levels": [{"charges": "0/-1", "above_valence_band_eV": 0.04, "below_conduction_band_eV": 0.9, "kind": "shallow acceptor"}]}, "ground_state": {"method": "r²SCAN+rVV10", "program": "our DFT code", "energy_above_hull_meV_per_atom": 67, "magnetic_order": "none"}, "notes_on_the_results": {"notes": ["Charges from +1 to −1 were calculated, in a supercell of 48 atoms whose images lie 10.5 Å apart. There, at one mean-value k-point, away from Γ, VASP relaxed ten defect structures with PBEsol, and then, with r²SCAN+rVV10, the best at each charge that the defect held. A relaxation stops, often at its first step in the second functional, once it is predicted to gain under 4 meV more in the first or 8 meV in the second, and that gain is counted. One that runs out of steps may have up to 50 meV left. The size correction (after Kumagai and Oba) uses a static permittivity of 10.4 to 12.3 by axis, from our DFT code's perturbation theory with r²SCAN. That functional gives this crystal a direct gap of only 0.37 eV, so the permittivity is a rough one, from a coarse k-mesh that avoids the points of high symmetry.", "VASP then ran HSE06 on two of the defect's structures and on the perfect cell, with the atoms held. Those are the states that were stable in r²SCAN or might become so, and the hybrid hasn't tested any other charge. The valence-band top is the perfect cell's highest level, moved by r²SCAN's step from its k-point to the true top, and the gap of 0.9 eV is HSE06's by our DFT code. These values leave out spin–orbit coupling, which hardly changes the ground state's gap.", "As the Fermi level rises through the gap, the defect's charge goes from 0 to −1. (0/−1) is shallow: no deeper state of its hole was found, and a hydrogen-like model with a calculated band mass of 0.33 free-electron masses binds it by roughly 0.036 eV. No positive state was found to be stable in the gap.", "Counting from the valence-band top, the study from r²SCAN+rVV10's energies, in the same gap, has (0/−1) shallow, about 0.036 eV from the valence-band top by a hydrogen-like model.", "At a charge of −1, it has 2 S at 2.20 Å and 2 Te at 2.69 Å, where Sn had 2 S at 2.39 Å and 2 Te at 2.81 Å.", "In HSE06 some of the charge is in a band at a charge of 0, so that state is left out.", "These further numbers aren't settled. A state at a charge of 0 isn't counted, since some of the charge is in a band. If it is counted, then by HSE06's own states, at 0 and −1, (0/−1) lies 0.02 eV above the valence-band top. The energy of so spread a hole depends on the cell. At its one k-point, the perfect crystal's highest filled level lies 0.25 eV below the valence-band top, and the hole gains up to 0.10 eV by exchange with itself."]}, "run_times": {"this_property": ["Our DFT code, r²SCAN single point, 2 runs (6 atoms): 9 s (72 k-points) and 19 s (243 k-points) on 4 vCPUs.", "Our DFT code, r²SCAN single point with band energies, 5 runs (6 atoms, 135 k-points): from 8 s (bands at 8 k-points) to 14 s (bands at 5 k-points) on 4 vCPUs, summing to 51 s.", "Our DFT code, HSE06 single point with band energies (6 atoms, 135 k-points, bands at 4 k-points): 50 s on 16 vCPUs (AMD EPYC).", "Our DFT code, HSE06 single point (6 atoms, 135 k-points): 38 s on 16 vCPUs (AMD EPYC).", "Our DFT code, r²SCAN DFPT permittivity and Born charges with their ground state (6 atoms, 48 k-points): 2.9 min on 4 vCPUs (Intel Xeon 6975P-C).", "Our DFT code, r²SCAN DFPT Γ-point phonons with their ground state (6 atoms, 48 k-points): 12 min on 4 vCPUs (Intel Xeon Platinum 8488C).", "pydefect, finite-size charge corrections, 10 runs: 2 to 3 s each on 4 vCPUs, summing to 21 s.", "Its runs, timed or not, include those on the perfect crystal, and the semilocal search for the defect's structures."]}}